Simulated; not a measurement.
{"material": "amorphous Si₅₄Al₃₁P₁₅ oxide", "family": "silicate glasses and oxynitrides", "design": {"base": "Si", "second": "P", "second_percent": 15, "third": "Al", "third_percent": 31, "fourth": null, "fourth_percent": 0, "nitrogen": 0}, "nominal_atomic_percent": {"Al": 10.62, "O": 65.75, "P": 5.14, "Si": 18.49}, "method": "One cell of this glass, which learned potentials quenched from the melt and DFT then relaxed. One cell's values scatter about the glass's. Springs kept the hot anions from pairing. So fast a quench leaves more disorder than a real glass has, and the composition may really crystallise or unmix. VASP then calculated the cells in r²SCAN+rVV10 at one k-point, without spin. A learned potential proposes how the ions follow a strain or a field, and directions in which it slides are pinned. That can leave one cell's modulus a fifth too high. The moduli are Voigt's averages, an upper bound. Neighbours are counted within 1.32 times the cation's usual distance to its three nearest anions, and their means are over the cations. The mean bond length averages each kind of bond's median. The formation energy is from the elements' crystals and molecules, with no correction. The electrons' responses are plain r²SCAN's. The spectrum is of independent electrons on a finer mesh, with the empty bands raised by HSE06's shift. Tauc's line is fitted where α is 30,000 to 200,000 per cm, and no gap is given where it ends well below the cells' lowest transitions. The index is at 633 nm, from ε∞ in a finite field, with that spectrum's dispersion.", "check_against_measurements": {"summary": "Against measurements on dense films and bulk glasses of oxides and oxynitrides, this method's mean error, and its root-mean-square error in a change, were: density 1% low and 5% (45 cases); Young's modulus 18% low and 21% (29 cases); index 1% high and 3% (34 cases); dielectric constant κ 3% low and 37% (76 cases); Tauc gap 13% low and 23% (31 cases, and 1 with no value). Over amorphous materials of all sorts, they were 1% high and 2% for 50 bond lengths, and 1% high and 13% for 53 coordination numbers. No formation energy or thermal conductivity was compared.", "properties": {"density": {"bar": "met", "least_change_taken_as_resolved": "12%"}, "Young's modulus": {"bar": "missed, with an error in a change of 21% (23% among films), against a bar of 11% and 64% for predicting no change", "least_change_taken_as_resolved": "26%"}, "refractive index": {"bar": "missed, with an error in a change of 4.1% among films, against a bar of 3.5% and 19% for predicting no change", "least_change_taken_as_resolved": "7%"}, "dielectric constant κ": {"bar": "missed, with an error in a change of 37% (45% among films), against a bar of 15% and 90% for predicting no change", "least_change_taken_as_resolved": "57%"}, "Tauc gap": {"bar": "missed, with an error in a change of 23%, against a bar of 9% and 39% for predicting no change", "least_change_taken_as_resolved": "26%"}, "mean bond length": {"bar": "missed, with an error in a change of 2.7% among films, against a bar of 2% and 22% for predicting no change", "least_change_taken_as_resolved": "4%"}, "mean coordination number": {"bar": "missed, with an error in a change of 13% (15% among films), against a bar of 10% and 69% for predicting no change", "least_change_taken_as_resolved": "17%"}}}, "atoms_in_the_cell": {"Al": 11, "O": 67, "P": 5, "Si": 19}, "density_g_per_cm3": 2.391, "youngs_modulus_gpa": 70.92, "mean_coordination": 4.029, "mean_bond_length_angstrom": 1.655, "formation_energy_ev_per_atom": -2.917, "static_dielectric_constant": 4.346, "refractive_index": 1.503, "tauc_gap_ev": 6.728, "bulk_modulus_gpa": 44.193, "shear_modulus_gpa": 28.77, "electronic_dielectric_constant": 2.234, "hse06_gap_between_levels_at_gamma_ev": 5.544, "failures": [], "structure_from_the_learned_potential": {"cubic_cell_side_angstrom": 11.241, "positions_angstrom": {"Al": [[10.695, 10.477, 1.027], [9.293, 1.391, 10.077], [5.935, 5.805, 0.206], [1.066, 9.875, 3.105], [2.047, 6.55, 7.227], [2.908, 10.171, 5.635], [2.269, 3.548, 9.96], [2.082, 0.766, 10.997], [6.548, 0.875, 8.348], [8.003, 10.481, 10.733], [4.461, 5.032, 3.035]], "O": [[7.124, 9.331, 5.806], [0.612, 0.843, 0.817], [1.178, 7.37, 8.446], [4.501, 2.626, 6.671], [3.372, 10.781, 0.347], [5.96, 8.533, 3.642], [9.335, 6.626, 2.36], [6.852, 3.601, 6.1], [8.005, 6.966, 6.674], [5.264, 6.11, 9.876], [5.995, 8.351, 7.966], [2.678, 10.561, 2.981], [5.076, 0.301, 2.334], [11.12, 8.395, 10.463], [0.959, 9.432, 1.288], [11.051, 2.986, 6.676], [11.206, 8.282, 3.508], [1.249, 9.715, 4.917], [0.549, 4.355, 4.565], [1.232, 2.209, 3.152], [9.625, 9.156, 1.526], [7.884, 0.514, 9.443], [4.315, 9.0, 1.517], [3.907, 8.833, 5.033], [5.59, 10.689, 8.934], [9.812, 7.401, 8.386], [0.618, 4.397, 1.972], [5.498, 4.962, 7.719], [2.788, 2.281, 10.97], [0.715, 0.775, 7.283], [8.904, 2.567, 11.223], [6.19, 0.638, 6.669], [3.666, 6.564, 7.963], [4.217, 6.705, 3.714], [6.987, 10.604, 0.858], [9.657, 11.076, 10.983], [4.902, 8.736, 10.164], [2.463, 10.046, 7.305], [10.22, 5.489, 6.433], [7.566, 6.266, 0.353], [7.285, 10.839, 3.501], [5.829, 4.4, 3.947], [0.95, 6.789, 1.083], [3.816, 0.36, 5.377], [8.312, 4.26, 1.791], [3.63, 4.344, 9.205], [1.288, 4.773, 10.649], [5.748, 1.994, 4.478], [6.338, 2.591, 8.579], [7.368, 9.094, 9.846], [2.944, 4.25, 3.318], [1.531, 4.928, 6.98], [1.607, 11.096, 9.625], [4.902, 5.304, 1.399], [10.346, 8.07, 5.938], [9.948, 2.128, 2.281], [8.033, 3.041, 4.011], [10.26, 1.868, 8.74], [10.125, 5.41, 0.224], [1.612, 7.263, 5.659], [2.523, 8.276, 10.82], [11.048, 11.109, 2.836], [8.601, 8.574, 3.871], [11.191, 9.689, 8.183], [7.296, 1.746, 1.862], [1.351, 2.746, 8.671], [5.63, 7.17, 5.699]], "P": [[0.243, 2.128, 7.879], [4.859, 7.8, 4.489], [6.694, 3.277, 4.551], [6.0, 9.267, 9.209], [4.45, 5.51, 8.726]], "Si": [[9.617, 6.92, 6.852], [3.904, 10.54, 1.991], [0.127, 1.417, 2.318], [1.413, 3.855, 3.278], [8.595, 2.691, 1.565], [0.45, 5.28, 0.64], [6.764, 7.956, 6.575], [0.259, 4.496, 6.139], [8.818, 5.643, 1.154], [0.489, 8.24, 5.138], [11.147, 8.202, 8.843], [9.66, 8.138, 2.744], [5.011, 1.313, 5.796], [1.25, 10.674, 8.129], [1.066, 8.146, 0.277], [6.704, 0.292, 2.132], [5.78, 3.402, 7.318], [7.275, 9.401, 4.185], [3.77, 9.158, 11.234]]}}, "structure_relaxed_by_dft": {"cubic_cell_side_angstrom": 11.263, "positions_angstrom": {"Al": [[10.731, 10.465, 1.007], [9.332, 1.369, 10.092], [5.918, 5.862, 0.227], [1.075, 9.885, 3.105], [2.067, 6.574, 7.239], [2.925, 10.179, 5.627], [2.282, 3.544, 10.015], [2.095, 0.758, 11.012], [6.592, 0.87, 8.33], [8.028, 10.496, 10.736], [4.427, 5.064, 3.031]], "O": [[7.141, 9.342, 5.82], [0.619, 0.826, 0.801], [1.18, 7.388, 8.448], [4.487, 2.609, 6.693], [3.367, 10.787, 0.344], [5.97, 8.554, 3.66], [9.337, 6.627, 2.4], [6.799, 3.654, 6.098], [8.031, 6.974, 6.686], [5.29, 6.158, 9.902], [6.022, 8.351, 7.981], [2.698, 10.543, 2.984], [5.087, 0.295, 2.312], [11.17, 8.434, 10.477], [0.973, 9.427, 1.299], [11.084, 3.009, 6.765], [11.228, 8.291, 3.516], [1.26, 9.722, 4.92], [0.532, 4.321, 4.609], [1.214, 2.22, 3.126], [9.668, 9.148, 1.522], [7.935, 0.496, 9.421], [4.362, 9.015, 1.496], [3.922, 8.84, 5.047], [5.636, 10.706, 8.891], [9.835, 7.444, 8.407], [0.535, 4.433, 2.02], [5.462, 4.951, 7.774], [2.818, 2.268, 11.006], [0.746, 0.788, 7.305], [8.894, 2.536, 11.229], [6.226, 0.655, 6.647], [3.677, 6.595, 7.998], [4.225, 6.733, 3.716], [7.032, 10.636, 0.852], [9.686, 11.074, 10.993], [4.898, 8.796, 10.141], [2.477, 10.063, 7.299], [10.262, 5.506, 6.477], [7.544, 6.318, 0.408], [7.28, 10.862, 3.507], [5.798, 4.429, 3.934], [0.951, 6.778, 1.064], [3.842, 0.343, 5.363], [8.317, 4.259, 1.767], [3.609, 4.429, 9.313], [1.214, 4.69, 10.704], [5.733, 2.033, 4.478], [6.351, 2.579, 8.576], [7.372, 9.114, 9.864], [2.9, 4.296, 3.314], [1.56, 4.946, 7.0], [1.635, 11.105, 9.637], [4.863, 5.339, 1.391], [10.375, 8.082, 5.95], [9.952, 2.107, 2.256], [8.014, 3.099, 4.032], [10.386, 1.872, 8.842], [10.107, 5.458, 0.231], [1.62, 7.269, 5.665], [2.548, 8.262, 10.853], [11.079, 11.115, 2.82], [8.622, 8.611, 3.873], [11.228, 9.719, 8.191], [7.294, 1.761, 1.887], [1.45, 2.74, 8.672], [5.644, 7.178, 5.705]], "P": [[0.304, 2.134, 7.932], [4.873, 7.814, 4.501], [6.666, 3.32, 4.551], [6.02, 9.289, 9.202], [4.447, 5.547, 8.777]], "Si": [[9.644, 6.94, 6.877], [3.919, 10.546, 1.983], [0.115, 1.405, 2.3], [1.373, 3.867, 3.291], [8.596, 2.686, 1.549], [0.403, 5.277, 0.655], [6.783, 7.958, 6.583], [0.271, 4.503, 6.184], [8.808, 5.67, 1.177], [0.495, 8.25, 5.144], [11.181, 8.233, 8.856], [9.681, 8.146, 2.755], [5.022, 1.315, 5.792], [1.275, 10.695, 8.137], [1.082, 8.147, 0.278], [6.717, 0.293, 2.129], [5.762, 3.404, 7.335], [7.291, 9.425, 4.197], [3.785, 9.169, 11.243]]}}, "run_times": ["melt and quench on the learned potential PET-MAD-S 1.6, 6 runs (100 to 102 atoms): 3,288 to 3,976 s each on 4 vCPUs (Intel Xeon).", "r²SCAN+rVV10 relaxation in VASP, 6 runs (100 to 102 atoms): 207 to 932 s each on 16 vCPUs (AMD EPYC, Intel Xeon).", "r²SCAN response to a field in VASP, 3 runs (100 to 102 atoms): 709 to 1,600 s each on 16 vCPUs (AMD EPYC, Intel Xeon).", "r²SCAN+rVV10 force constants in VASP, 3 runs (100 to 102 atoms): 444 to 884 s each on 16 vCPUs (AMD EPYC, Intel Xeon).", "r²SCAN+rVV10 elastic constants in VASP, 5 runs (100 to 102 atoms): 574 to 1,058 s each on 16 vCPUs (AMD EPYC, Intel Xeon).", "HSE06 levels in VASP, 3 runs (100 to 102 atoms): 116 to 138 s each on 16 vCPUs (AMD EPYC, Intel Xeon).", "r²SCAN optical spectrum in VASP, 3 runs (100 to 102 atoms): 362 to 630 s each on 16 vCPUs (AMD EPYC, Intel Xeon).", "r²SCAN response to a field in VASP (again, by damped steps, as the Born charges had missed their sum rule) (100 atoms): 1,537 s on 16 vCPUs (AMD EPYC)."]}